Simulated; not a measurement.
{"formula": "SbB3O6", "space_group": "C2", "property": "Seebeck coefficient against doping and temperature", "of": {"carriers": "electrons"}, "method": {"name": "Boltzmann equation at a constant relaxation time, on HSE06's bands with spin–orbit coupling, as our own script fitted them to its levels and r²SCAN's", "program": "The DFT code and BoltzTraP2 26.3.1", "known_error": "In our only tests with gaps over 1 eV in r²SCAN, on three oxides and TiCoSb, whose gaps reach 2.2 eV, it fell short of all 14 measured coefficients, typically by a third."}, "notes": ["BoltzTraP2 interpolated the bands from 367 k-points that symmetry leaves distinct, and misses further points near the edges by about 1 meV.", "Each mass is that of one parabolic band with as many electrons and the same conductivity or Seebeck coefficient.", "The values without an axis are for grains of all orientations side by side. In so low a symmetry the axes are the conductivity's principal ones, which are found anew at each doping and temperature.", "While one sign of carrier conducts, the coefficient depends on how the relaxation time changes with energy, and not on its length. The second set of values has scattering in proportion to the density of states, which in doped crystals missed measurements by more, nearly always falling short, and sometimes had the wrong sign.", "The highest power factor is sought among the dopings of 10¹⁷ to 10²¹ per cm³ that give the coefficient the carriers' own sign, and leave the Fermi level within 0.5 eV of the gap.", "Doping only moves the Fermi level in the static crystal's bands, which is crude at 10²¹ per cm³. Phonon drag and polarons are left out, and whether the crystal can be so doped or so heated isn't calculated.", "The remaining notes are on the crystal's structure and ground state.", "The gap in r²SCAN is typically 20 to 30% too narrow, by our tests."], "structure": {"cell": {"a": 7.122, "b": 5.016, "c": 6.421, "beta": 105.62}, "sites": [["Sb", "2a", 0, 0, 0], ["B", "2b", 0, 0.7339, 0.5], ["B", "4c", 0.2454, 0.5781, 0.302], ["O", "4c", 0.0932, 0.9133, 0.6876], ["O", "4c", 0.1481, 0.5671, 0.4536], ["O", "4c", 0.1984, 0.7259, 0.1166]], "relaxed_in": "r²SCAN", "starting_structure": "a calculated one, made by putting other elements into a structure from the Materials Project or the Crystallography Open Database and relaxing it with the learned potential PET-OMat"}, "values": {"net_doping_per_cm3": [1e+18, 1e+19, 1e+20, 1e+21], "seebeck_coefficient_microvolt_per_K": {"300 K": [-485, -290, -118, -30], "600 K": [-577, -380, -192, -64], "900 K": [-635, -437, -245, -96]}, "seebeck_coefficient_with_scattering_by_density_of_states_microvolt_per_K": {"300 K": [-434, -241, -78, -1], "600 K": [-520, -324, -139, -5], "900 K": [-571, -373, -181, -21]}, "seebeck_coefficient_by_axis_microvolt_per_K": {"best conducting": {"300 K": [-482, -287, -115, -28], "600 K": [-573, -376, -188, -57], "900 K": [-628, -430, -238, -83]}, "second": {"300 K": [-487, -291, -119, -30], "600 K": [-579, -382, -194, -61], "900 K": [-636, -439, -246, -90]}, "third": {"300 K": [-490, -294, -120, -35], "600 K": [-583, -385, -198, -80], "900 K": [-648, -451, -260, -125]}}, "conductivity_over_relaxation_time_1e18_per_ohm_m_s": {"300 K": [0.03, 0.3, 2.9, 20], "600 K": [0.028, 0.27, 2.6, 19], "900 K": [0.024, 0.24, 2.4, 17]}, "conductivity_over_relaxation_time_by_axis_1e18_per_ohm_m_s": {"best conducting": {"300 K": [0.045, 0.45, 4.3, 29], "600 K": [0.041, 0.41, 3.9, 27], "900 K": [0.035, 0.35, 3.4, 23]}, "second": {"300 K": [0.024, 0.24, 2.4, 18], "600 K": [0.023, 0.23, 2.2, 16], "900 K": [0.021, 0.21, 2.0, 15]}, "third": {"300 K": [0.019, 0.19, 1.9, 15], "600 K": [0.019, 0.19, 1.8, 15], "900 K": [0.017, 0.17, 1.7, 14]}}, "fermi_level_above_the_conduction_band_bottom_eV": {"300 K": [-0.08, -0.02, 0.07, 0.32], "600 K": [-0.22, -0.1, 0.04, 0.3], "900 K": [-0.38, -0.2, -0.01, 0.27]}, "conductivity_mass_in_electron_masses": {"300 K": [0.95, 0.95, 0.99, 1.4], "600 K": [1.0, 1.0, 1.1, 1.5], "900 K": [1.2, 1.2, 1.2, 1.6]}, "seebeck_mass_in_electron_masses": {"300 K": [0.94, 0.94, 0.94, 1.0], "600 K": [0.95, 0.96, 0.97, 1.1], "900 K": [1.0, 1.0, 1.0, 1.1]}, "highest_power_factor_over_relaxation_time_1e10_W_per_m_K2_s": {"300 K": 4.0, "600 K": 10, "900 K": 18}, "doping_at_that_power_factor_per_cm3": {"300 K": 7e+19, "600 K": 2e+20, "900 K": 4e+20}, "seebeck_coefficient_at_that_power_factor_microvolt_per_K": {"300 K": -137, "600 K": -141, "900 K": -146}, "gap_of_these_bands_eV": 5.29}, "ground_state": {"method": "r²SCAN", "program": "dft", "energy_above_hull_meV_per_atom": 0, "magnetic_order": "none"}, "notes_on_the_results": {"notes": ["The bands are r²SCAN's, corrected by a fit to HSE06's own levels at 65 k-points. Near the edges the fit misses a point that is left out of it by about 1 meV, on average.", "The bands have a gap of 5.29 eV, against a gap of 4.43 eV in r²SCAN with spin–orbit coupling.", "Within 0.3 eV of their bottom, the conduction bands have minima at the zone-boundary point k = (0, 0, 0.5) (one valley). Here k is in the reciprocal axes of the conventional cell. Valleys with a barrier of under 15 meV between them count as one."]}, "run_times": {"this_property": ["r²SCAN+SOC single point with band energies, 5 runs (10 atoms, 96 k-points): from 6 s (bands at 17 k-points) to 21 s (bands at 224 k-points) on 16 vCPUs (AMD EPYC), summing to 57 s.", "Gaussian-process model of a hybrid's correction to the bands, 3 runs: 1 to 2 s each on 4 vCPUs (Intel Xeon), summing to 5 s.", "HSE06+SOC single point with band energies, 2 runs (10 atoms, 48 k-points, light settings): 52 s (bands at 20 k-points) and 56 s (bands at 28 k-points) on 16 vCPUs (AMD EPYC).", "BoltzTraP2, band interpolation and Boltzmann transport (10 atoms, 6 bands, 367 irreducible k-points): 9 s on 4 vCPUs (Intel Xeon).", "BoltzTraP2, band interpolation and search for valleys (10 atoms, 6 bands, 367 irreducible k-points): 6 s on 4 vCPUs (Intel Xeon).", "Together these used 45 vCPU-minutes."]}}